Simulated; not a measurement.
{"series": "Permittivity and gap: perovskite SrHfO₃ with 2 M for Sr and 1 Sr vacancy in 8 formula units, in the lowest arrangement found, stress-free", "what_changes": "M", "about": "These values are gathered from the members' own records, and the series may have further members that aren't given here. A pair of members is compared in the methods that have both. The methods disagree on it if two put it in opposite orders, each by more than any stated margin, and it's otherwise too close to tell if one is within that margin. Signs are counted likewise. A percentage is null where the mean size is within the margin. Agreement between methods doesn't show that they're right.", "quantities": [{"quantity": "1000 over the mean static permittivity", "methods_and_checks": ["DFT in VASP at 0 K, in small ordered cells, from structures that the learned potential PET-MAD proposed. Each functional has its own relaxations. A ferroelectric cell's permittivity is that of one frozen domain. So a dopant or strain that makes it more polar can lower it here, and yet raise it at room temperature, by bringing the Curie point nearer. No such permittivity has a check against measurements. Of the checks against measurements that bear on such cells, r²SCAN+rVV10 passed 2 and missed 1, as the members' records say. It missed the check of changes with doping and alloying. A doped cell is one arrangement in one shape of cell, either of which can decide the sign of a change."], "members": [{"member": "Bi", "note": "By formal charges, its ions' shifts give a polarisation in µC/cm² of 8.4 in r²SCAN+rVV10, 9 in PBEsol and 9.3 in the LDA. Its own record lists a doubt.", "r²SCAN+rVV10": 29.6, "PBEsol": 27.1, "LDA": 28.7}, {"member": "Gd", "note": "As the cell repeats, its added Gd atoms form endless rows of sites under 4 Å apart. By formal charges, its ions' shifts give a polarisation in µC/cm² of 11.2 in r²SCAN+rVV10, 12 in PBEsol and 12.2 in the LDA.", "r²SCAN+rVV10": 42.4, "PBEsol": 40.1, "LDA": 42.9}, {"member": "La", "note": "As the cell repeats, its added La atoms form endless rows of sites under 4 Å apart. By formal charges, its ions' shifts give a polarisation in µC/cm² of 2.9 in r²SCAN+rVV10, 3.5 in PBEsol and 3.7 in the LDA.", "r²SCAN+rVV10": 37.3, "PBEsol": 34.5, "LDA": 36.5}, {"member": "Nd", "note": "As the cell repeats, its added Nd atoms form endless rows of sites under 4 Å apart. By formal charges, its ions' shifts give a polarisation in µC/cm² of 8.6 in r²SCAN+rVV10, 9.5 in PBEsol and 9.6 in the LDA.", "r²SCAN+rVV10": 41.5, "PBEsol": 39.0, "LDA": 41.4}, {"member": "Y", "note": "As the cell repeats, its added Y atoms form endless rows of sites under 4 Å apart. By formal charges, its ions' shifts give a polarisation in µC/cm² of 11.9 in r²SCAN+rVV10, 12.4 in PBEsol and 12.7 in the LDA.", "r²SCAN+rVV10": 42.5, "PBEsol": 39.6, "LDA": 42.6}], "agreement": {"margin": 0.5, "all methods": {"on_each_member's_sign": {"agree": 5, "disagree": 0}, "on_each_pair's_order": {"agree": 9, "disagree": 0, "too_close_to_tell": 1}}, "PBEsol against r²SCAN+rVV10": {"on_each_member's_sign": {"agree": 5, "disagree": 0}, "on_each_pair's_order": {"agree": 9, "disagree": 0, "too_close_to_tell": 1}, "mean_difference": -2.6, "mean_absolute_difference_as_percent_of_the_mean_size": 6.7, "mean_absolute_difference_in_changes_between_members_as_percent_of_their_mean_size": 4.9}, "LDA against r²SCAN+rVV10": {"on_each_member's_sign": {"agree": 5, "disagree": 0}, "on_each_pair's_order": {"agree": 9, "disagree": 0, "too_close_to_tell": 1}, "mean_difference": -0.24, "mean_absolute_difference_as_percent_of_the_mean_size": 1.2, "mean_absolute_difference_in_changes_between_members_as_percent_of_their_mean_size": 12.0}}}, {"quantity": "the permittivity between fields of ±1 MV/cm along the most polarisable axis", "methods_and_checks": ["DFT in VASP at 0 K, in small ordered cells, from structures that the learned potential PET-MAD proposed. Each functional has its own relaxations. For such cells it has no check against measurements. A doped cell is one arrangement in one shape of cell, either of which can decide the sign of a change."], "members": [{"member": "Bi", "note": "Its own record lists a doubt.", "r²SCAN+rVV10": 40.5, "PBEsol": 43.9, "LDA": 40.8}, {"member": "Gd", "note": "As the cell repeats, its added Gd atoms form endless rows of sites under 4 Å apart.", "r²SCAN+rVV10": 26.2, "PBEsol": 27.5, "LDA": 25.4}, {"member": "La", "note": "As the cell repeats, its added La atoms form endless rows of sites under 4 Å apart.", "r²SCAN+rVV10": 28.7, "PBEsol": 31.5, "LDA": 30.3}, {"member": "Nd", "note": "As the cell repeats, its added Nd atoms form endless rows of sites under 4 Å apart.", "r²SCAN+rVV10": 26.6, "PBEsol": 28.1, "LDA": 26.3}, {"member": "Y", "note": "As the cell repeats, its added Y atoms form endless rows of sites under 4 Å apart.", "r²SCAN+rVV10": 26.2, "PBEsol": 28.3, "LDA": 26.0}], "agreement": {"margin": 1.2, "all methods": {"on_each_member's_sign": {"agree": 5, "disagree": 0}, "on_each_pair's_order": {"agree": 7, "disagree": 0, "too_close_to_tell": 3}}, "PBEsol against r²SCAN+rVV10": {"on_each_member's_sign": {"agree": 5, "disagree": 0}, "on_each_pair's_order": {"agree": 7, "disagree": 0, "too_close_to_tell": 3}, "mean_difference": 2.22, "mean_absolute_difference_as_percent_of_the_mean_size": 7.5, "mean_absolute_difference_in_changes_between_members_as_percent_of_their_mean_size": 17.7}, "LDA against r²SCAN+rVV10": {"on_each_member's_sign": {"agree": 5, "disagree": 0}, "on_each_pair's_order": {"agree": 7, "disagree": 0, "too_close_to_tell": 3}, "mean_difference": 0.12, "mean_absolute_difference_as_percent_of_the_mean_size": 2.2, "mean_absolute_difference_in_changes_between_members_as_percent_of_their_mean_size": 17.4}}}, {"quantity": "the gap, in eV", "methods_and_checks": ["DFT in VASP at 0 K, in small ordered cells, from structures that the learned potential PET-MAD proposed. Each functional has its own relaxations, but for the hybrids and any G₀W₀, which are on the r²SCAN+rVV10 structures. Of the checks against measurements that bear on such cells, HSE06 passed 1 and missed none, as the members' records say. A doped cell is one arrangement in one shape of cell, either of which can decide the sign of a change."], "members": [{"member": "Bi", "note": "Its own record lists a doubt.", "r²SCAN+rVV10": 4.08, "PBEsol": 3.58, "LDA": 3.61, "HSE06": 4.92, "dielectric-dependent hybrid": 5.34}, {"member": "Gd", "note": "As the cell repeats, its added Gd atoms form endless rows of sites under 4 Å apart.", "r²SCAN+rVV10": 4.83, "PBEsol": 4.24, "LDA": 4.22, "HSE06": 5.93, "dielectric-dependent hybrid": 6.45}, {"member": "La", "note": "As the cell repeats, its added La atoms form endless rows of sites under 4 Å apart.", "r²SCAN+rVV10": 4.77, "PBEsol": 4.16, "LDA": 4.12, "HSE06": 5.89, "dielectric-dependent hybrid": 6.39}, {"member": "Nd", "note": "As the cell repeats, its added Nd atoms form endless rows of sites under 4 Å apart.", "r²SCAN+rVV10": 4.8, "PBEsol": 4.21, "LDA": 4.19, "HSE06": 5.88, "dielectric-dependent hybrid": 6.4}, {"member": "Y", "note": "As the cell repeats, its added Y atoms form endless rows of sites under 4 Å apart.", "r²SCAN+rVV10": 4.83, "PBEsol": 4.24, "LDA": 4.22, "HSE06": 5.93, "dielectric-dependent hybrid": 6.46}], "agreement": {"margin": 0.02, "all methods": {"on_each_member's_sign": {"agree": 5, "disagree": 0}, "on_each_pair's_order": {"agree": 8, "disagree": 0, "too_close_to_tell": 2}}, "PBEsol against r²SCAN+rVV10": {"on_each_member's_sign": {"agree": 5, "disagree": 0}, "on_each_pair's_order": {"agree": 9, "disagree": 0, "too_close_to_tell": 1}, "mean_difference": -0.576, "mean_absolute_difference_as_percent_of_the_mean_size": 12.4, "mean_absolute_difference_in_changes_between_members_as_percent_of_their_mean_size": 14.1}, "LDA against r²SCAN+rVV10": {"on_each_member's_sign": {"agree": 5, "disagree": 0}, "on_each_pair's_order": {"agree": 9, "disagree": 0, "too_close_to_tell": 1}, "mean_difference": -0.59, "mean_absolute_difference_as_percent_of_the_mean_size": 12.7, "mean_absolute_difference_in_changes_between_members_as_percent_of_their_mean_size": 23.1}, "HSE06 against r²SCAN+rVV10": {"on_each_member's_sign": {"agree": 5, "disagree": 0}, "on_each_pair's_order": {"agree": 8, "disagree": 0, "too_close_to_tell": 2}, "mean_difference": 1.05, "mean_absolute_difference_as_percent_of_the_mean_size": 22.5, "mean_absolute_difference_in_changes_between_members_as_percent_of_their_mean_size": 37.2}, "dielectric-dependent hybrid against r²SCAN+rVV10": {"on_each_member's_sign": {"agree": 5, "disagree": 0}, "on_each_pair's_order": {"agree": 8, "disagree": 0, "too_close_to_tell": 2}, "mean_difference": 1.55, "mean_absolute_difference_as_percent_of_the_mean_size": 33.2, "mean_absolute_difference_in_changes_between_members_as_percent_of_their_mean_size": 48.7}}}]}